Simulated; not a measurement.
{"defect": "a vacancy of O", "passivant": "F", "place": "5.2 Å into the amorphous Al₂O₃ from interface 1, bixbyite In₂O₃(001) under amorphous Al₂O₃", "stack": "amorphous Al₂O₃ on bixbyite In₂O₃(001)", "series": ["the passivants of one O vacancy (at O181, a vacancy of O) in a stack of amorphous Al₂O₃ on bixbyite In₂O₃(001), by the passivant", "F at the O vacancy of amorphous Al₂O₃ in a stack of amorphous Al₂O₃ on bixbyite In₂O₃(001), by its depth at interface 1, bixbyite In₂O₃(001) under amorphous Al₂O₃"], "model": "The clean cell has 230 atoms and is 10.2 × 10.2 Å in the plane. It repeats 15 Å of bixbyite In₂O₃ and 12 Å of amorphous Al₂O₃, with no vacuum. The periodic stack has 15 Å of bixbyite In₂O₃(001), at its own lattice, and 12 Å of amorphous Al₂O₃, with two abrupt interfaces and no hydrogen. The glass was melted and quenched between the crystal's faces, with springs to keep the crystal whole, on the learned potential NEP89, and then annealed on the learned potential PET-MAD, while a restraint kept the layers from polarising along the normal. This one was chosen from 8 that r²SCAN relaxed, by their energies, gaps, built-in fields and odd coordinations. r²SCAN aged it by keeping whichever of 140 local disturbances lowered it, and relaxed its atoms and its period. It is one model of many possible local structures. The disorder of so small a cell leaves a built-in field of about 0.5 V/nm in the film, in HSE06, which shifts its levels with depth.", "method": "Plane-wave PAW DFT in our DFT code, with waves that fade out about a cutoff of 510 eV and end at 561, the one k-point (¼, ¼, ¼) and 0.01 eV of Gaussian smearing. The meta-GGA r²SCAN and the screened hybrid HSE06 each relaxed all the atoms, at a fixed lattice. The learned potential PET-MAD, which knows no charge, relaxed 58 starts of the bare defect and 92 with the passivant, and proposed their forms. Rough neutral single points, and then the relaxed states' orbitals, suggested which charges could be stable with the Fermi level between about -0.2 and 4.2 eV on HSE06's scale below. No charge past ±4 was tried, nor past ±2 in a cell that differs from the clean one only by an O atom or an added H. r²SCAN relaxed the likeliest forms, and any that were built by rule, with the charge +2, +1 or 0 when bare and +1 or 0 with the passivant. In each charge that the bare defect or the passivated one held, it also relaxed any new form among the lowest two that another learned potential found from those forms and 32 or more distortions. For the bare and the passivated defect that search had two rounds, whose starts and forms are counted together, repeats included. The second had more and other distortions, and handed up to twice as many forms to r²SCAN. In the end, in the model of the images, one Gaussian and its dipole were replaced, unless that gave a lower energy, by three Gaussian charges of either sign, at the defect's centre and 4 Å above and below it, which add up to its own and are fitted to the far atoms' potential. The forms were then ranked again. HSE06 relaxed the lowest of them, and further starts. Each charge's lowest state was then solved again with a free spin and a search for lower electronic states. A charge counts only if it stays at the defect, and its periodic images are removed by this study's own solution of Komsa and Pasquarello's model for layered dielectrics. The single points are only of the charges that HSE06 holds. So small a cell can't show a shallow level. A layer's band edges are calculated apart, in the same functional on a k-mesh, and lined up by the potential at its inner atoms. They are the bulk material's, and lack a thin layer's confinement, though a monolayer's are those of the lone sheet. A crystal's have r²SCAN's shift from spin–orbit coupling, which nothing else has, and a glass's lie in the tails of its bands. No energy has vibrations or temperature.", "known_errors": "Against 10 measured activation energies of H₂'s reaction with dangling bonds and of the H's loss, with zero-point terms, HSE06 was 0.35 eV off on average (16% of their size). That missed our marks, but beat predicting no change between like cases. The others' mean misses were: HISS 0.36 eV (17%), r²SCAN 0.39 eV (18%). At the Si and Ge of a channel, its barriers counted from H₂ in the gas were on average 0.33 eV too low (21%), and its energies to free an H atom 0.48 eV too high (18%). Some of the measured barriers count from H₂ dissolved in the oxide, which could move that first error by 0.1 eV (6%) either way. Those are all in Si, SiGe, SiC or SiO₂, and no other material's, passivant's or step's energy was checked. r²SCAN's anharmonic X–H stretches were on average 2.6% from 12 measured ones, some of them on free surfaces. That failed our check, as it did no better between like cases than predicting no change. Against 10 measured levels of dangling bonds at Si and SiC under SiO₂, HSE06 was 0.58 eV off on average (28% of the gap). That failed our check, as it did no better between like cases than predicting no change. On Si its +1/0 levels were on average 0.31 eV too low (28%), and its 0/−1 levels 0.13 eV too high (12%). On SiC those of a C adatom over a second-layer C, which may not be the measured centre, were 2.01 eV too high (62%). Against 46 measured levels of main-group defects in bulk crystals, placed in the middle of such stacks' channels, HSE06 gave a value for 43, and was 0.13 eV off on average (7% of the gap). That missed our marks, but beat predicting no change between like cases. Against 24 measured levels of transition metals placed likewise, HSE06 was 0.18 eV off on average (13% of the gap). That passed our check. Against 9 measured levels in insulators, which are less surely assigned, HSE06 gave a value for 7, and was 0.54 eV off on average (8% of the insulator's calculated gap), mostly too low. That missed our marks, but beat predicting no change between like cases. Against 36 measured valence offsets at insulators, HSE06 was 0.73 eV off on average (36% of their size), mostly too low. That missed our marks, but beat predicting no change between like cases. HSE06's isotropic hyperfine couplings were a median of 22% from 9 measured ones. That missed our marks, but beat predicting no change between like cases. A 4×4 k-mesh moved r²SCAN's formation energies of seven defects by up to 0.03 eV (about 1%) in a stack on Si that is 12 Å wide, and a Si vacancy's by 0.18 eV (about 5%) in one of 11 Å. The search for forms had one round unless the method says two, and it can miss a lower one, above all in a glass. After one round, a harder search put some charge over 0.1 eV lower in r²SCAN in 18 of 70 random defects, by 0.55 eV on average (19% of those formation energies) and up to 1.3. After two, a third round did so in 8 of 50 others, by 0.47 eV on average (23% of those formation energies) and up to 1.0. A state with fewer than two unpaired electrons had our DFT code's light search for lower electronic states, and its standard one lowered none of 180 such states. In 139 defects, VASP's r²SCAN levels on the same structures differed by 0.02 eV on average (0.8% of the first layer's HSE06 gap). In 73 cases drawn at random, a wider search from another seed found a passivated form over 0.1 eV lower in r²SCAN for 21, by up to 3.44 eV (74% of its binding energy). In 69 cases, VASP's r²SCAN binding energy on the same structures differed by 0.03 eV on average (0.5%).", "notes": ["In HSE06's charge +1 the passivated vacancy has moved or spread, by the test that the bare one has. Such a charge's energies and levels include that rearrangement.", "The lone interstitial: In HSE06's charge −1 it brings the new bonds In3–O212, Al128–F231, Al133–O230, Al139–O204, Al155–O221 and Al164–F231. Charge +1 is lower in part of the gap, with holes in a new bond between two of the stack's anions beside the F.", "Where a charge has rebonded, that goes into its binding and reaction energies too.", "Bare: In HSE06's charge +1 every held start rebonded, so that the defect left the site at which it was made, or spread into the glass. A level to a charge that stayed includes that rearrangement, which needn't be undone when the carrier returns.", "Bare: In r²SCAN charge +2 lies 2.63 eV lower, by its relaxation alone, once the defect has moved to a site nearby, which isn't counted here.", "Bare: No vacancy was annealed. An ionic glass can close up around an ionised one, so charge +2 may reach lower forms, which would raise its levels. In two bulk cells of amorphous IGZO, anneals gained 0.5 to 0.9 eV, though much of that may have been the glass's own ageing.", "Bare: The defect may have further levels in its own layer's wider gap, since a charge whose orbital lies in the bands of bixbyite In₂O₃ can't be kept on it here.", "Bare: At a level outside the gap of bixbyite In₂O₃, one of the two charges would in time give its carrier to those bands. It stays at the defect here, since this thin cell's gap is wider or its own atoms hold it.", "With the passivant: In HSE06 these atoms have left their sites in the clean stack, by up to 2.1 Å: in charge +1, F231, Al136, Al164 and O229. The energies and levels of such a charge include that rearrangement.", "With the passivant: In HSE06's charge +1 the stack has rebonded well beyond the defect, and an atom over 5 Å away has moved by over 1 Å. Its energy and levels include that rearrangement.", "With the passivant: Other charges were tried only in r²SCAN, which gave none that HSE06 took up. This cell can't show a shallow level.", "With the passivant: The defect may have further levels in its own layer's wider gap, since a charge whose orbital lies in the bands of bixbyite In₂O₃ can't be kept on it here.", "Bare: In a separate study of the same states, a cell of twice the area moved HSE06's level +2/+1 by +0.70 eV (27% of the gap). So the levels aren't converged to better than that."], "conventions": "Edges, levels and orbitals count from each functional's own valence edge of bixbyite In₂O₃, where that layer comes nearest to the bare defect, though a lone interstitial inside that layer counts from the edge at its own place. A built-in field makes that edge vary with depth, which moves any energy that changes the charge. A binding energy is what it takes to remove the passivant, and a reaction energy is negative where passivation gives energy off. An energy at an edge or at mid-gap has the Fermi level there in bixbyite In₂O₃, and each defect in its lowest held charge. Atoms keep their numbers in the clean stack, added ones follow those, and z runs across the layers. Each near atom is at its periodic image nearest the defect, so a bond may cross the cell's edge. An IAO charge is an atom's charge in our DFT code's intrinsic atomic orbitals.", "band_edges_eV": {"HSE06": {"bixbyite In₂O₃": {"valence": 0.0, "conduction": 2.6}, "amorphous Al₂O₃": {"valence": 0.04, "conduction": 5.48}}, "HISS": {"bixbyite In₂O₃": {"valence": 0.0, "conduction": 3.55}, "amorphous Al₂O₃": {"valence": -0.04, "conduction": 6.47}}, "TASK": {"bixbyite In₂O₃": {"valence": 0.0, "conduction": 2.67}, "amorphous Al₂O₃": {"valence": 0.1, "conduction": 6.22}}, "r²SCAN": {"bixbyite In₂O₃": {"valence": 0.0, "conduction": 1.67}, "amorphous Al₂O₃": {"valence": 0.15, "conduction": 4.53}}, "G₀W₀ from HSE06, in the bulk crystal, on HSE06's scale, with no like correction to the defect's levels": {"known_error": "G₀W₀'s edges aren't shown to be better than the hybrids'.", "bixbyite In₂O₃": {"valence": -0.86, "conduction": 2.54}}}, "binding_energy_eV": {"against a free F atom": {"with both in charge +1": {"HSE06": 7.23, "HISS": 7.62}, "at the valence edge": {"HSE06": 5.11, "HISS": 4.91, "r²SCAN": 6.41}, "at mid-gap": {"HSE06": 6.41, "HISS": 6.69, "r²SCAN": 7.24}, "at the conduction edge": {"HSE06": 7.23, "HISS": 7.62, "r²SCAN": 8.07}}, "against interstitial F, as found at one place 5.2 Å into the amorphous Al₂O₃": {"at the valence edge, with that as the fluoride ion": {"HSE06": 4.19, "r²SCAN": 4.33}, "at mid-gap, with that as the fluoride ion": {"HSE06": 4.19, "r²SCAN": 4.33}, "at the conduction edge, with that as the fluoride ion": {"HSE06": 3.71, "r²SCAN": 4.33}, "at the valence edge, with that in its lowest charge, which in HSE06 is +1": {"r²SCAN": 4.33}}}, "reaction_energy_at_mid-gap_eV": {"exchanging atoms with F₂ molecules": {"HSE06": -5.63, "HISS": -6.04, "r²SCAN": -6.38}}, "effect on the gap of bixbyite In₂O₃": {"bare, it has a deep level in the gap, with a charge that has rebonded; with the passivant, it has the charge +1 across the gap, as a fixed charge or an ionised donor": ["HSE06", "HISS"], "bare, it has the charge +2 across the gap, as a fixed charge or an ionised donor; with the passivant, it has the charge +1 across the gap, as a fixed charge or an ionised donor": ["r²SCAN"]}, "lowest_held_charges_as_the_Fermi_level_rises_through_that_gap": {"bare": {"HSE06": ["+2", "+1"], "HISS": ["+2", "+1"], "TASK": ["+2", "+1"], "r²SCAN": ["+2"]}, "passivated": {"HSE06": ["+1"], "HISS": ["+1"], "r²SCAN": ["+1"]}}, "charge_transition_levels_eV": {"bare": {"+1/0": {"HSE06": 4.03, "HISS": 4.77}}, "passivated": "No deep level was found."}, "agreement_of_the_functionals": {"spread_of_the_binding_energy_at_mid-gap": "0.83 eV, or 13% of HSE06's binding energy", "all_give_the_reaction_with_the_elements_one_sign": true, "all_give_one_effect_on_the_gap": false}, "bare_at_mid-gap_in_HSE06": [{"charge": "+2", "net_spin_moment_mu_B": 0, "atoms": [{"atom": "Al136", "bonds_angstrom": {"O120": 1.716, "O184": 1.764, "O197": 1.784, "O199": 1.887}, "bond_angles_degrees": [87.5, 90.4, 105.2, 116.2, 120.7, 121.4], "iao_charge": 1.4, "iao_charge_in_the_clean_stack": 1.37}, {"atom": "Al158", "bonds_angstrom": {"O196": 1.748, "O178": 1.795, "O183": 1.804, "O119": 1.904}, "bond_angles_degrees": [79.2, 84.6, 108.7, 117.6, 126.1, 137.5], "iao_charge": 1.37, "iao_charge_in_the_clean_stack": 1.36}, {"atom": "Al163", "bonds_angstrom": {"O182": 1.684, "O229": 1.747, "O200": 1.786, "O195": 1.865}, "bond_angles_degrees": [86.6, 104.4, 109.0, 109.3, 120.1, 128.1], "iao_charge": 1.38, "iao_charge_in_the_clean_stack": 1.35}, {"atom": "Al142", "bonds_angstrom": {"O112": 1.726, "O175": 1.761, "O177": 1.801, "O109": 1.891}, "bond_angles_degrees": [82.8, 90.3, 105.0, 105.4, 118.9, 135.8], "iao_charge": 1.29, "iao_charge_in_the_clean_stack": 1.31}, {"atom": "O195", "bonds_angstrom": {"Al122": 1.828, "Al145": 1.862, "Al163": 1.865}, "bond_angles_degrees": [85.0, 113.3, 122.8], "iao_charge": -0.88, "iao_charge_in_the_clean_stack": -0.89}], "distances_across_the_defect_angstrom": {"Al136–Al158": 3.85, "Al136–Al163": 4.91, "Al158–Al163": 5.14}, "new_bonds_angstrom": {"O109–Al142": 1.89, "O116–Al160": 2.17, "O119–Al158": 1.9, "Al136–O199": 1.89, "Al153–O215": 2.01, "Al163–O195": 1.87}, "broken_bonds_angstrom": {"Al142–O195": 2.75}, "largest_move_of_a_host_atom_angstrom": {"within 5 Å": 1.27, "beyond": 0.66}, "included_correction_for_periodic_images_eV": 0.44}], "passivated_in_HSE06": [{"charge": "+1", "net_spin_moment_mu_B": 0, "atoms": [{"atom": "F231", "bonds_angstrom": {"Al136": 1.771, "Al125": 2.056}, "bond_angles_degrees": [99.1], "iao_charge": -0.5}, {"atom": "In8", "bonds_angstrom": {"O106": 2.108, "O96": 2.125, "O92": 2.212, "O207": 2.229, "O202": 2.278}, "iao_charge": 1.26, "iao_charge_in_the_clean_stack": 1.25}, {"atom": "O177", "bonds_angstrom": {"Al142": 1.835, "Al154": 1.893, "In5": 2.311}, "bond_angles_degrees": [92.6, 109.9, 133.1], "iao_charge": -0.85, "iao_charge_in_the_clean_stack": -0.83}, {"atom": "O114", "bonds_angstrom": {"Al143": 1.788, "In48": 2.053, "In43": 2.095}, "bond_angles_degrees": [106.9, 110.1, 139.3], "iao_charge": -0.85, "iao_charge_in_the_clean_stack": -0.83}, {"atom": "Al147", "bonds_angstrom": {"O193": 1.729, "O120": 1.753, "O119": 1.838, "O178": 1.857}, "bond_angles_degrees": [84.8, 109.0, 111.1, 114.2, 117.0, 119.3], "iao_charge": 1.35, "iao_charge_in_the_clean_stack": 1.31}, {"atom": "Al125", "bonds_angstrom": {"O201": 1.809, "O223": 1.814, "O184": 1.832, "O200": 1.836, "F231": 2.056}, "iao_charge": 1.37, "iao_charge_in_the_clean_stack": 1.33}, {"atom": "O215", "bonds_angstrom": {"Al163": 1.807, "Al141": 1.852, "Al134": 1.888, "Al153": 1.984}, "bond_angles_degrees": [91.1, 92.4, 97.0, 98.1, 117.6, 148.2], "iao_charge": -0.87, "iao_charge_in_the_clean_stack": -0.88}, {"atom": "Al132", "bonds_angstrom": {"O169": 1.732, "O179": 1.778, "O213": 1.816, "O175": 1.834}, "bond_angles_degrees": [98.9, 101.2, 105.7, 110.2, 114.2, 127.2], "iao_charge": 1.36, "iao_charge_in_the_clean_stack": 1.35}], "new_bonds_angstrom": {"Al125–F231": 2.06, "Al127–O194": 2.18, "Al132–O175": 1.83, "Al133–O230": 1.93, "Al136–O199": 1.82, "Al136–O203": 1.81, "Al136–F231": 1.77, "Al152–O187": 2.26, "Al153–O215": 1.98, "Al155–O221": 2.16, "Al158–O229": 1.8, "Al159–O170": 2.22, "Al163–O215": 1.81, "Al164–O196": 1.79}, "broken_bonds_angstrom": {"In8–O177": 2.66, "O114–Al147": 2.83, "Al125–O215": 3.03, "Al132–O229": 3.53, "Al133–O165": 2.85, "Al133–O196": 3.1, "Al136–O197": 3.33, "Al139–O175": 3.03, "Al150–O196": 3.51, "Al161–O230": 2.3, "Al164–O199": 2.52, "Al164–O203": 3.48}, "largest_move_of_a_host_atom_angstrom": {"within 5 Å": 1.8, "beyond": 1.13}, "included_correction_for_periodic_images_eV": 0.07, "near_atoms_angstrom": {"F231": [0.0, 0.0, 0.0], "Al136": [0.67, -1.11, -1.21], "Al125": [-1.09, -1.35, 1.11], "Al163": [-0.61, 1.47, 1.67], "O184": [0.17, -2.32, 0.19], "O215": [-1.83, 1.48, 0.34], "O200": [-0.5, -0.17, 2.38], "O120": [1.26, 0.35, -2.16], "O201": [-2.57, -1.06, 0.11], "O229": [0.92, 2.34, 1.47], "O203": [-0.43, -1.44, -2.61], "Al134": [-2.99, 0.51, -0.79], "O199": [2.11, -2.22, -1.37], "O183": [0.08, 3.25, -1.16], "O176": [-2.32, 1.64, -2.02], "Al158": [1.46, 3.26, 0.02], "O197": [3.56, -0.22, 0.19], "Al153": [-1.73, 2.97, -0.98], "Al143": [0.55, -0.29, -3.68], "Al147": [2.56, 1.51, -2.33], "O178": [2.88, 2.4, -0.72], "O223": [-1.73, -2.53, 2.33], "Al141": [-3.14, 2.2, 1.44], "O119": [2.2, 3.19, -2.99], "O193": [3.91, 0.73, -3.07], "O114": [1.54, 0.66, -4.82], "O213": [0.48, -4.63], "O175": [1.32, 2.85, 4.43], "In43": [0.4, 2.2, -5.66], "In48": [3.18, -0.49, -5.28], "Al132": [0.54, 4.5, 4.24], "Al142": [0.85, 1.9, 5.91], "O169": [-1.06, 4.19, 4.82], "O202": [-1.01, -1.47, 6.85], "O179": [1.48, -4.56, 5.28], "O177": [2.16, 0.95, 6.78], "Al154": [3.78, 0.16, 6.21], "O207": [1.45, -2.4, 6.88], "In8": [0.69, -0.76, 8.19], "In5": [3.24, 2.32, 8.3], "O106": [-0.31, 0.8, 9.2], "O92": [-0.55, -1.93, 9.59], "O96": [2.23, -1.37, 9.52]}}], "higher_forms_with_the_passivant": {"charge +1": {"r²SCAN": [{"eV_higher": 0.72, "net_spin_moment_mu_B": 0, "new_bonds_angstrom": {"Al132–O175": 1.84, "Al136–O199": 2.05, "Al136–F231": 1.75, "Al153–O215": 1.98, "Al155–O221": 2.28, "Al158–O229": 1.85, "Al159–O170": 2.23, "Al163–O215": 1.87, "Al163–F231": 1.95}, "broken_bonds_angstrom": {"Al125–O215": 2.78, "Al132–O229": 3.13, "Al133–O165": 2.72, "Al139–O175": 2.9, "Al150–O196": 2.87}}, {"eV_higher": 0.85, "net_spin_moment_mu_B": 0, "new_bonds_angstrom": {"In41–O190": 2.33, "Al130–O219": 2.06, "Al132–O175": 1.85, "Al135–O184": 2.06, "Al136–O178": 1.78, "Al136–F231": 1.7, "Al153–O215": 1.92, "Al155–O221": 2.04, "Al158–O229": 1.8, "Al159–O170": 2.06, "Al163–O215": 1.83, "Al163–F231": 2.13}, "broken_bonds_angstrom": {"In8–O177": 2.65, "In47–O219": 2.62, "O114–Al143": 2.63, "Al125–O215": 2.96, "Al132–O229": 3.36, "Al133–O165": 2.9, "Al136–O184": 3.97, "Al139–O175": 2.94, "Al147–O178": 2.96, "Al148–O210": 2.48, "Al150–O196": 3.15}}, {"eV_higher": 0.89, "net_spin_moment_mu_B": 0, "new_bonds_angstrom": {"Al129–F231": 2.0, "Al132–O175": 1.83, "Al134–O197": 2.03, "Al136–O199": 1.77, "Al136–F231": 1.72, "Al140–O216": 2.18, "Al153–O215": 1.86, "Al155–O221": 2.1, "Al158–O229": 1.82, "Al159–O170": 1.86, "Al163–O215": 1.76, "Al164–O224": 1.89}, "broken_bonds_angstrom": {"In8–O177": 2.64, "Al125–O215": 2.64, "Al133–O165": 2.94, "Al134–O215": 2.75, "Al136–O197": 3.58, "Al139–O175": 3.02, "Al148–O210": 2.36, "Al150–O196": 3.03, "Al164–O199": 2.87}}, {"eV_higher": 1.01, "net_spin_moment_mu_B": 0, "new_bonds_angstrom": {"Al136–F231": 1.77, "Al158–O180": 1.85, "Al163–F231": 1.89}, "broken_bonds_angstrom": {"Al156–O180": 2.76}}, {"eV_higher": 1.15, "net_spin_moment_mu_B": 0, "new_bonds_angstrom": {"Al132–O175": 2.04, "Al136–O199": 2.27, "Al136–F231": 1.85, "Al153–O215": 2.02, "Al158–F231": 1.88, "Al163–O215": 1.9}, "broken_bonds_angstrom": {"Al125–O215": 2.6}}, {"eV_higher": 1.55, "net_spin_moment_mu_B": 0, "new_bonds_angstrom": {"Al133–O230": 2.2, "Al136–F231": 1.8, "Al158–F231": 1.81, "Al163–O195": 2.01}, "broken_bonds_angstrom": {"Al133–O196": 2.92}}]}}, "charges_tried_and_not_held_with_the_passivant": {"r²SCAN": {"0": "an electron lay in the stack's own empty states, wholly or in part"}}, "run_times": ["r²SCAN relaxation in our DFT code, 47 runs (229 to 231 atoms): 50 to 1,258 s each on 16 vCPUs (AMD EPYC, AMD EPYC 9755, Intel Xeon, Intel Xeon 6975P-C).", "search of the defect's forms with the learned potential PET-MAD, 6 runs (229 to 231 atoms): 229 to 614 s each on 16 vCPUs (AMD EPYC, Intel Xeon).", "r²SCAN single point with a search for lower states in our DFT code, 8 runs (229 to 231 atoms): 100 to 175 s each on 16 vCPUs (AMD EPYC, Intel Xeon, Intel Xeon 6975P-C).", "r²SCAN rough single points on the proposed forms in our DFT code, 18 runs (229 to 231 atoms): 19 to 177 s each on 16 vCPUs (AMD EPYC, AMD EPYC 9755, Intel Xeon).", "relaxations with a learned potential, and not DFT, 10 runs (229 to 231 atoms): 7 to 28 s each on one shared H100.", "HSE06 relaxation in our DFT code, 2 runs (230 atoms): 186 to 615 s each on 16 vCPUs (AMD EPYC, AMD EPYC 9755).", "HSE06 single point with a search for lower states in our DFT code, 2 runs (230 atoms): 371 to 724 s each on 32 vCPUs (AMD EPYC, Intel Xeon).", "HSE06 relaxation in our DFT code, 9 runs (229 to 231 atoms): 12 to 32 s each on one H200.", "HSE06 single point with a search for lower states in our DFT code, 6 runs (229 to 231 atoms): 26 to 43 s each on one H200.", "HISS single point with a search for lower states in our DFT code, 3 runs (229 atoms): 40 to 56 s each on one H200.", "HISS single point with a search for lower states in our DFT code, 2 runs (230 atoms): 462 to 686 s each on 32 vCPUs (AMD EPYC, Intel Xeon).", "TASK single point with a search for lower states in our DFT code, 4 runs (229 to 230 atoms): 89 to 226 s each on 16 vCPUs (AMD EPYC, Intel Xeon)."]}